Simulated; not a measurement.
{"formula": "Ba2Pd4Ga3Ge", "space_group": "P-4m2", "property": "electric field gradients and quadrupole couplings", "method": {"name": "r²SCAN", "program": "our DFT code", "known_error": "In our tests on 74 crystals, 83 quadrupole couplings of various elements lay typically 10% from the measured ones, and within 25% four times in five, though small ones can be far off."}, "notes": ["The gradients are for atoms at rest. Vzz is the tensor's principal value of largest size. A coupling is the size of eQVzz/h, for the isotope's tabulated quadrupole moment Q (Stone, IAEA, INDC(NDS)-0833, 2021). A site's number counts its element's sites in the structure's order."], "caution": "Some of these results are doubtful; see the notes after them.", "values": {"sites": {"Ba": {"Vzz_1e21_V_per_m2": 1.71, "asymmetry": 0.41, "isotope": "137Ba", "quadrupole_coupling_size_MHz": 9.74, "highest_NQR_line_MHz": 5.0}, "Pd1": {"Vzz_1e21_V_per_m2": 8.57, "asymmetry": 0.0, "isotope": "105Pd", "quadrupole_coupling_size_MHz": 137, "highest_NQR_line_MHz": 41.0}, "Pd2": {"Vzz_1e21_V_per_m2": 8.89, "asymmetry": 0.0, "isotope": "105Pd", "quadrupole_coupling_size_MHz": 142, "highest_NQR_line_MHz": 42.5}, "Pd3": {"Vzz_1e21_V_per_m2": 6.04, "asymmetry": 0.31, "isotope": "105Pd", "quadrupole_coupling_size_MHz": 96.4, "highest_NQR_line_MHz": 28.4}, "Ga1": {"Vzz_1e21_V_per_m2": -0.57, "asymmetry": 0.0, "Vzz_axis": "along c", "isotope": "69Ga", "quadrupole_coupling_size_MHz": 2.37, "highest_NQR_line_MHz": 1.19}, "Ga2": {"Vzz_1e21_V_per_m2": -2.73, "asymmetry": 0.16, "Vzz_axis": "along c (towards a neighbouring Pd)", "isotope": "69Ga", "quadrupole_coupling_size_MHz": 11.3, "highest_NQR_line_MHz": 5.67}, "Ge": {"Vzz_1e21_V_per_m2": -7.17, "asymmetry": 0.0, "isotope": "73Ge", "quadrupole_coupling_size_MHz": 34.0, "highest_NQR_line_MHz": 5.67}}}, "structure": {"cell": {"a": 4.535, "c": 10.32}, "sites": [["Ba", "2g", 0, 0.5, 0.2488], ["Pd", "1a", 0, 0, 0], ["Pd", "1b", 0.5, 0.5, 0], ["Pd", "2g", 0, 0.5, 0.6229], ["Ga", "1c", 0.5, 0.5, 0.5], ["Ga", "2g", 0, 0.5, 0.8837], ["Ge", "1d", 0, 0, 0.5]], "relaxed_in": "r²SCAN", "starting_structure": "a calculated one from the Alexandria database"}, "ground_state": {"method": "r²SCAN", "program": "our DFT code", "energy_above_hull_meV_per_atom": 62, "magnetic_order": "none"}, "notes_on_the_results": {"notes": ["At Ga2, a coarser mesh of k-points changes the gradient by 6%.", "By Löwdin's projections, Ga1's p orbital along the axis of Vzz holds 0.65 electrons, and the two across it 0.64 each on average; Ga2's p orbital along the axis of Vzz holds 0.76 electrons, and the two across it 0.66 each on average. These counts move charge from anions to cations, so they compare only between sites with like neighbours, and to about 0.03 electron. In our tests an imbalance of under 0.2 electron followed the gradient poorly.", "The gradient at Pd1, Pd2 and Pd3 is what is left of large parts that cancel. In our repeats of gradients over 0.3 × 10²¹ V/m² that passed our other checks, our DFT code's and VASP's sizes differed by over a quarter at 3 of 36 sites of Pd and 12 of 55 of Pt.", "At Ba, Pd1, Pd2, Pd3 and Ge, a coarser mesh of k-points may change the gradient by up to a quarter, or by 0.04 × 10²¹ V/m² where it is small."]}, "run_times": {"this_property": ["Our DFT code, r²SCAN single point with electric field gradients, 2 runs (10 atoms): 19 s (968 k-points) and 34 s (1,960 k-points) on 16 vCPUs (AMD EPYC).", "Our DFT code, r²SCAN single point (10 atoms, 432 k-points): 42 s on 4 vCPUs (AMD EPYC).", "Together these used 17 vCPU-minutes."]}}